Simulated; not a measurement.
{"formula": "Zr2Cu2Si3", "space_group": "Cmcm", "property": "Bader charges", "method": {"name": "r²SCAN, with Bader's analysis of the density", "program": "our DFT code", "known_error": "In our tests on over 100 crystals, our DFT code's and VASP's mean charges of an element differed by 0.01 e in the median, and by about 0.3 e at most, in perchlorates, where our DFT code's match a calculation with all the electrons."}, "notes": ["Sites are numbered by element in the order of the structure's list, and are given only where an element's atoms differ by 0.05 e or more.", "A Bader charge is not an oxidation state: in a salt it's usually smaller, and in an alloy it also counts how the atoms share the space.", "Our own script averages the atoms' charges, and gives any maximum of the density on a bond between two like atoms of a non-metal or metalloid to those atoms.", "Electrons between the atoms, as in an electride, count as an atom's unless the density has a maximum there."], "values": {"mean_charges_e": {"Zr": 1.49, "Cu": -0.37, "Si": -0.75}, "charges_of_unlike_sites_e": {"Si1": -0.43, "Si2": -0.9}, "mean_basin_volumes_Å3": {"Zr": 14.2, "Cu": 13.2, "Si": 17.2}}, "structure": {"cell": {"a": 3.854, "b": 16.925, "c": 6.527}, "sites": [["Zr", "4c", 0, 0.0501, 0.25], ["Zr", "4c", 0, 0.8475, 0.25], ["Cu", "8f", 0, 0.3106, 0.5607], ["Si", "4c", 0, 0.2229, 0.25], ["Si", "8f", 0, 0.4375, 0.068]], "relaxed_in": "r²SCAN", "starting_structure": "a calculated one from the Alexandria database"}, "ground_state": {"method": "r²SCAN", "program": "our DFT code", "energy_above_hull_meV_per_atom": 46, "magnetic_order": "none"}, "run_times": {"this_property": ["Our DFT code, r²SCAN single point with Bader charges (14 atoms, 450 k-points): 15 s on 16 vCPUs (AMD EPYC)."]}}